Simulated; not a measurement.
{"formula": "SrFe2(PO4)2·2H2O", "space_group": "C2/m", "property": "Bader charges", "method": {"name": "r²SCAN+U (U = 2.5 eV on Fe), with Bader's analysis of the density", "program": "our DFT code", "known_error": "In our tests on over 100 crystals, our DFT code's and VASP's mean charges of an element differed by 0.01 e in the median, and by about 0.3 e at most, in perchlorates, where our DFT code's match a calculation with all the electrons."}, "notes": ["Sites are numbered by element in the order of the structure's list, and are given only where an element's atoms differ by 0.05 e or more.", "A Bader charge is not an oxidation state: in a salt it's usually smaller, and in an alloy it also counts how the atoms share the space.", "Our own script averages the atoms' charges, and gives any maximum of the density on a bond between two like atoms of a non-metal or metalloid to those atoms.", "The remaining notes are on the crystal's structure and ground state.", "In our tests on oxides, the gap in r²SCAN with a U missed measured ones by 0.5 eV on average, and was about as often too wide as too narrow.", "r²SCAN+U can choose the wrong magnetic order, or give one to a crystal that really has none."], "structure": {"cell": {"a": 8.97, "b": 6.174, "c": 7.582, "beta": 115.25}, "sites": [["Sr", "2a", 0, 0, 0], ["Fe", "4f", 0.25, 0.25, 0.5], ["H", "4i", 0.0679, 0, 0.6377], ["H", "4i", 0.2469, 0, 0.7931], ["P", "4i", 0.4122, 0, 0.218], ["O", "4i", 0.1778, 0, 0.6444], ["O", "4i", 0.2915, 0, 1.0033], ["O", "4i", 0.3037, 0, 0.3336], ["O", "8j", 0.0222, 0.2944, 0.2677]], "relaxed_in": "r²SCAN+U (U = 2.5 eV on Fe)", "starting_structure": "a calculated one from the Open Quantum Materials Database"}, "values": {"mean_charges_e": {"Sr": 1.71, "Fe": 1.53, "H": 0.64, "P": 3.87, "O": -1.51}, "charges_of_unlike_sites_e": {"H1": 0.61, "H2": 0.68, "O1": -1.29, "O2": -1.57, "O3": -1.56, "O4": -1.56}, "mean_basin_volumes_Å3": {"Sr": 17.4, "Fe": 9.4, "H": 1.5, "P": 2.8, "O": 14.2}}, "ground_state": {"method": "r²SCAN+U", "program": "our DFT code", "energy_above_hull_meV_per_atom": 19, "magnetic_order": "antiferromagnetic"}, "run_times": {"this_property": ["Our DFT code, r²SCAN+U single point with Bader charges (38 atoms, 120 k-points, spin-polarised): 97 s on 16 vCPUs (Intel Xeon)."]}}